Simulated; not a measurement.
{"formula": "ZnCoPuO6", "space_group": "P-31c", "property": "effective masses", "method": {"name": "r²SCAN+U without spin–orbit coupling or phonons, as the bare bands' conductivity masses, averaged over each edge's carriers at 300 K", "program": "The DFT code and BoltzTraP2 26.3.1"}, "notes": ["A carrier's mass is the harmonic mean over directions.", "The distance to the next band is the least at one k-point, among the states within 0.1 eV of the edge.", "A density-of-states mass is that of one band with both spins which would hold as many carriers.", "The moments are held in their order, which a real crystal may have lost at 300 K. Another order, even of nearly the same energy, can halve or double a heavy mass.", "These masses can depend strongly on the U, and with the same U two codes differed by a quarter in one of our tests. Real carriers in such a crystal may hop as small polarons, which are left out.", "In reality an actinide's 5f bands are much changed by spin–orbit coupling and by correlation, which are left out, so the figures for any edge that is made of them are only a rough guide.", "The remaining notes are on the crystal's structure and ground state.", "A partly filled 5f shell has several states in r²SCAN, and a calculation can end in one that is up to 0.1 eV per atom above the lowest, with another gap and another ranking of the magnetic orders.", "r²SCAN puts the filled 5f levels of plutonium too high and the empty ones too low, so the real gap may be much wider than r²SCAN's, as it was by 1.5 to 2 eV in our tests of three dioxides.", "With spin–orbit coupling a gap in r²SCAN+U is usually too narrow, so it needn't be nearer the real one than the gap without.", "r²SCAN+U can choose the wrong magnetic order, or give one to a crystal that really has none."], "caution": "Some of these results are doubtful; see the notes after them.", "values": {"electron_mass_mₑ": 7.5, "electron_masses_by_direction_mₑ": {"in the ab plane": 8.0, "along c": 6.7}, "electron_density_of_states_mass_mₑ": 4.6, "effective_density_of_conduction_states_at_300_K_per_cm3": 2.4e+20, "conduction_bottom_at": "Γ", "distance_to_the_next_conduction_band_of_its_spin_eV": 0.0, "distance_to_the_conduction_bottom_of_the_other_spin_eV": 0.24, "hole_mass_mₑ": 4.2, "hole_masses_by_direction_mₑ": {"in the ab plane": 6.8, "along c": 2.4}, "hole_density_of_states_mass_mₑ": 12, "effective_density_of_valence_states_at_300_K_per_cm3": 1e+21, "valence_top_at": "M", "distance_to_the_next_valence_band_of_its_spin_eV": 0.0, "distance_to_the_valence_top_of_the_other_spin_eV": 0.0}, "structure": {"cell": {"a": 5.012, "c": 9.059}, "sites": [["Zn", "2b", 0, 0, 0], ["Co", "2c", "1/3", "2/3", 0.25], ["Pu", "2d", "2/3", "1/3", 0.25], ["O", "12i", 0.015, 0.3528, 0.1327]], "relaxed_in": "r²SCAN+U (U = 2.3 eV on Co)", "starting_structure": "a calculated one from the Alexandria database"}, "ground_state": {"method": "r²SCAN+U", "program": "dft", "energy_above_hull_meV_per_atom": 123, "magnetic_order": "ferromagnetic", "kind_of_order_is_decided_in_this_method": false}, "notes_on_the_results": {"notes": ["The gap of these bands, 1.25 eV, is well under HSE06's, 2.35, so their edges may be other states than the real ones, or have other shapes.", "The remaining notes are on the crystal's structure and ground state.", "The ground state's moments on plutonium are the spins alone, without the orbital moments that spin–orbit coupling brings. The real moments on plutonium, and their order, may be quite different, or they may vanish.", "The magnetic order is undecided, since the lowest states are too close to rank with confidence.", "The gap depends on the order: in r²SCAN+U and on the same k-points, another state, with opposed spins and no net moment, has a gap that is 0.07 eV wider."], "on_the_method": {"known_error": "We have no test on magnets or on bands as narrow as its electrons' and holes', whose masses depend strongly on the functional and the U, and whose real carriers often hop as small polarons."}}, "run_times": {"this_property": ["r²SCAN+U single point with band energies, 5 runs (18 atoms, 256 k-points, spin-polarised): from 36 s (bands at 40 k-points) to 91 s (bands at 320 k-points) on 16 vCPUs, summing to 5.7 min.", "BoltzTraP2, band interpolation and Boltzmann transport (18 atoms, 21 bands, 519 irreducible k-points): 13 s on 4 vCPUs (Intel Xeon).", "Together these used 91 vCPU-minutes."]}}